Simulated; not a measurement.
{"formula": "Pr6RuBr10", "space_group": "P-1", "property": "electric field gradients and quadrupole couplings", "method": {"name": "r²SCAN+rVV10", "program": "our DFT code", "known_error": "In our tests on 74 crystals, none a known magnet or with a U, 83 quadrupole couplings lay typically 10% from the measured ones, but small ones can be far off, and in four salts with nearly degenerate d orbitals Fe's Mössbauer splittings were mostly 1.6 to 3 times too large."}, "notes": ["The gradients are for atoms at rest. Vzz is the tensor's principal value of largest size. A coupling is the size of eQVzz/h, for the isotope's tabulated quadrupole moment Q (Stone, IAEA, INDC(NDS)-0833, 2021). A site's number counts its element's sites in the structure's order.", "The gradients are those of the magnetic state, whose order, uneven filling of the orbitals or slight distortion can give a site a gradient or an asymmetry that the structure's symmetry forbids. Where it makes a site's atoms differ, the largest is given. An NQR line leaves out the hyperfine field of that order, which would split it.", "Any hyperfine field from the 4f moments of Pr is left out.", "The remaining notes are on the crystal's structure and ground state.", "Pr is calculated as trivalent, with its 4f electrons held in the core, so their moment and levels are left out. Its PAW file is pslibrary's, regenerated with an added f projector that was set by agreement with VASP.", "r²SCAN+rVV10 can choose the wrong magnetic order, or give one to a crystal that really has none."], "caution": "Some of these results are doubtful; see the notes after them.", "structure": {"cell": {"a": 7.627, "b": 9.436, "c": 9.352, "alpha": 110.23, "beta": 97.63, "gamma": 107.48}, "sites": [["Pr", "2i", 0.0188, 0.6935, 0.8986], ["Pr", "2i", 0.1234, 0.0423, 0.7508], ["Pr", "2i", 0.3873, 0.1553, 0.1992], ["Ru", "1a", 0, 0, 0], ["Br", "2i", 0.0976, 0.3706, 0.8267], ["Br", "2i", 0.1785, 0.7224, 0.6273], ["Br", "2i", 0.2715, 0.0783, 0.462], ["Br", "2i", 0.3831, 0.4813, 0.2856], ["Br", "2i", 0.4472, 0.8223, 0.082]], "relaxed_in": "r²SCAN+rVV10", "starting_structure": "a calculated one from the Materials Project"}, "values": {"sites": {"Pr1": {"Vzz_1e21_V_per_m2": null}, "Pr2": {"Vzz_1e21_V_per_m2": null}, "Pr3": {"Vzz_1e21_V_per_m2": null}, "Ru": {"Vzz_1e21_V_per_m2": -18.9, "asymmetry": 0.16, "isotope": "101Ru", "quadrupole_coupling_size_MHz": 210, "highest_NQR_line_MHz": 62.6}, "Br1": {"Vzz_1e21_V_per_m2": -9.65, "asymmetry": 0.79, "Vzz_axis": "at 85° to its shortest bond (to Pr)", "isotope": "79Br", "quadrupole_coupling_size_MHz": 72.0, "highest_NQR_line_MHz": 39.6}, "Br2": {"Vzz_1e21_V_per_m2": 2.26, "asymmetry": 0.17, "Vzz_axis": "at 65° to its shortest bond (to Pr)", "isotope": "79Br", "quadrupole_coupling_size_MHz": 16.9, "highest_NQR_line_MHz": 8.47}, "Br3": {"Vzz_1e21_V_per_m2": -9.51, "asymmetry": 0.7, "Vzz_axis": "at 86° to its shortest bond (to Pr)", "isotope": "79Br", "quadrupole_coupling_size_MHz": 71.0, "highest_NQR_line_MHz": 38.3}, "Br4": {"Vzz_1e21_V_per_m2": -4.94, "asymmetry": 0.11, "Vzz_axis": "at 89° to its shortest bond (to Pr)", "isotope": "79Br", "quadrupole_coupling_size_MHz": 36.9, "highest_NQR_line_MHz": 18.5}, "Br5": {"Vzz_1e21_V_per_m2": 4.53, "asymmetry": 0.67, "Vzz_axis": "towards a neighbouring Pr", "isotope": "79Br", "quadrupole_coupling_size_MHz": 33.8, "highest_NQR_line_MHz": 18.1}}}, "ground_state": {"method": "r²SCAN+rVV10", "program": "our DFT code", "energy_above_hull_meV_per_atom": 0, "magnetic_order_without_4f_moments": "antiferromagnetic"}, "notes_on_the_results": {"notes": ["In 10²¹ V/m², Vzz comes out as +3.37 (asymmetry 0.86) at Pr1, +5.52 (asymmetry 0.36) at Pr2 and −9.4 (asymmetry 0.51) at Pr3. That isn't given as a value, since the 4f electrons are frozen as a round shell, which leaves out their own gradient.", "By Löwdin's projections, Br1's p orbital along the axis of Vzz holds 1.89 electrons, and the two across it 1.77 each on average; Br3's p orbital along the axis of Vzz holds 1.88 electrons, and the two across it 1.77 each on average; Br4's p orbital along the axis of Vzz holds 1.86 electrons, and the two across it 1.78 each on average. These counts move charge from anions to cations, so they compare only between sites with like neighbours, and to about 0.03 electron. In our tests an imbalance of under 0.2 electron followed the gradient poorly.", "Where the asymmetry is near 1, Vzz's sign and axis say little.", "The remaining notes are on the crystal's structure and ground state.", "In r²SCAN+rVV10, a gap as narrow as this crystal's is often half the real one, or less."]}, "run_times": {"this_property": ["Our DFT code, r²SCAN+rVV10 single point with electric field gradients (34 atoms, 48 k-points, spin-polarised): 2.6 min on 16 vCPUs (AMD EPYC).", "Our DFT code, r²SCAN+rVV10 single point (34 atoms, 48 k-points, spin-polarised): 2.9 min on 16 vCPUs (AMD EPYC).", "Together these used 88 vCPU-minutes."]}}